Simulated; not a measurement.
{"material": "amorphous Si₅₄B₃₆Zn₁₀ oxide", "nominal_atomic_percent": {"B": 13.24, "O": 63.24, "Si": 19.85, "Zn": 3.68}, "how_its_cells_were_made": "The learned potential PET-MAD-S 1.6 cooled 6 melts of about 101 atoms (starting temperature 4100 to 4500 K) at 110 to 120 K/ps, with its pressure corrected to DFT's, to 45% of their starting temperature, and then to 300 K in a few ps. VASP, in r²SCAN+rVV10 without spin, then relaxed each glass's atoms and volume at 0 K. Springs kept the hot anions from pairing. So fast a quench leaves more disorder than a real glass has, and the composition may really crystallise or unmix.", "cell": "Number 4 of 6. One cell's values scatter about the glass's.", "atoms_in_the_cell": {"B": 14, "O": 65, "Si": 20, "Zn": 4}, "structure": {"method": "A learned potential's quench, last relaxed in r²SCAN+rVV10 by our DFT code.", "cubic_cell_side_angstrom": 11.216, "positions_angstrom": {"B": [[4.8, 2.11, 8.87], [1.56, 0.75, 10.82], [4.56, 11.01, 9.61], [1.28, 3.69, 6.65], [6.96, 9.51, 5.26], [4.62, 1.56, 4.4], [9.03, 10.85, 4.82], [6.8, 2.76, 0.94], [1.42, 0.21, 4.12], [0.04, 6.22, 0.28], [3.23, 7.12, 8.4], [3.09, 9.52, 8.19], [1.72, 9.67, 5.92], [6.75, 4.82, 10.85]], "O": [[10.09, 8.88, 1.78], [0.79, 7.17, 10.88], [0.47, 1.74, 10.89], [3.77, 5.88, 2.96], [6.35, 5.61, 0.67], [7.88, 3.12, 4.67], [7.38, 8.51, 6.08], [5.22, 7.98, 0.62], [8.75, 9.73, 7.92], [9.36, 9.17, 10.48], [5.23, 0.96, 9.47], [10.17, 0.2, 9.25], [6.2, 6.98, 2.88], [2.95, 9.27, 1.13], [4.16, 4.68, 6.54], [7.02, 5.37, 9.64], [7.7, 10.63, 4.99], [1.18, 1.53, 4.0], [5.19, 10.15, 2.16], [4.15, 0.29, 4.24], [9.96, 9.85, 4.82], [2.32, 4.0, 11.05], [8.11, 10.45, 1.22], [1.22, 8.03, 2.54], [0.29, 4.16, 7.51], [6.65, 1.39, 0.84], [1.61, 10.92, 5.38], [1.36, 3.72, 2.58], [1.29, 10.7, 10.6], [7.18, 3.33, 2.12], [9.9, 7.81, 6.51], [0.95, 8.62, 5.46], [10.37, 3.2, 3.94], [10.69, 6.33, 1.54], [9.98, 2.8, 9.15], [4.86, 2.27, 7.52], [8.11, 7.24, 8.3], [5.78, 1.91, 3.8], [3.71, 10.65, 8.59], [5.03, 6.72, 5.19], [3.88, 2.45, 5.12], [1.48, 10.65, 2.97], [7.68, 11.09, 9.96], [9.46, 0.9, 4.58], [10.36, 7.39, 3.96], [1.24, 3.87, 5.3], [4.79, 10.24, 10.7], [7.83, 7.81, 0.97], [4.42, 7.12, 7.69], [9.67, 2.62, 6.5], [6.85, 3.47, 10.99], [8.91, 4.78, 7.84], [6.51, 5.57, 7.08], [2.94, 8.4, 9.04], [2.45, 6.08, 8.48], [2.56, 9.43, 6.95], [5.84, 4.58, 3.98], [11.12, 4.99, 10.89], [5.73, 9.43, 4.72], [2.33, 3.03, 7.22], [2.8, 1.33, 10.99], [4.27, 3.08, 9.66], [9.16, 1.48, 0.13], [4.28, 3.03, 1.22], [3.41, 9.07, 3.71]], "Si": [[10.59, 8.42, 5.19], [2.23, 9.25, 2.63], [0.77, 3.09, 3.95], [9.32, 2.46, 4.93], [8.83, 9.06, 0.8], [4.57, 9.43, 0.84], [10.23, 1.55, 10.13], [3.83, 3.12, 6.59], [7.83, 0.51, 0.25], [7.64, 5.69, 8.22], [3.47, 2.85, 11.07], [8.53, 8.31, 7.2], [9.99, 3.6, 7.75], [4.7, 10.08, 3.71], [5.15, 6.04, 3.72], [8.99, 10.32, 9.38], [5.02, 6.03, 6.64], [6.66, 3.26, 3.64], [10.88, 7.64, 2.45], [6.41, 7.1, 1.28]], "Zn": [[3.27, 4.29, 2.21], [1.47, 5.24, 9.74], [0.65, 3.56, 0.77], [1.58, 8.86, 10.69]]}}, "density": {"method": "The volume that VASP's r²SCAN+rVV10 gave after the learned potential's quench.", "known_error": "It was 4% from the measured density (root mean square) in 45 oxide glasses and dense films.", "g_per_cm3": 2.37}, "thermal_conductivity": {"method": "Calculated by the harmonic theory of Allen and Feldman, in r²SCAN+rVV10 without spin, by our plane-wave PAW DFT code. That relaxed the cell's atoms again at its volume, to 0.003 eV/Å, and found its force constants by perturbation theory, at 500 eV and Γ. They were interpolated to 4×4×4 wavevectors, with the long-ranged forces of the Born charges. A mode's diffusivity sums its couplings to the others by the heat flux, and we gave that sum's delta function a Gaussian's standard deviation of 1.6 meV, which is four spacings of the lower half of the modes. The modes have Bose–Einstein statistics, and the structure is frozen at every temperature. Anharmonicity, the long free paths of sound waves, any electrons' heat and a film's interfaces are left out.", "known_error": "It usually reads low, and it failed its check on films. For about 55 bulk oxide glasses at room temperature, it gave a median 0.8 of the measured value, and 0.65 to 1.1 for eight in ten. About a quarter of those were measured as diffusivities, which we multiplied by our own heat capacities. For 19 oxide and nitride films the median was 0.8 too, but that range was 0.5 to 1.6, and it predicted the changes between one laboratory's films no better than assuming none. In–Zn and In–Ga–Zn oxides read 0.45 to 0.75, and no oxide of Hf or Zr could be checked. Other temperatures are nearly unchecked, and the cold values can be much lower still, as Si₃N₄'s was at 100 K.", "cautions": ["Some of these results are doubtful; see the notes after them."], "at_300_k_w_per_m_k": 0.768, "along_x_y_and_z_at_300_k_w_per_m_k": [0.676, 0.796, 0.832], "by_temperature_w_per_m_k": {"100 K": 0.405, "150 K": 0.54, "200 K": 0.638, "250 K": 0.711, "300 K": 0.768, "400 K": 0.849, "500 K": 0.903, "600 K": 0.941}, "notes_on_the_results": {"cautions": ["In this cell, some interpolated modes away from Γ are imaginary, and are left out."]}}, "dielectric_response": {"method": "Perturbation theory in r²SCAN+rVV10 by our DFT code, on a shifted 2×2×2 mesh, with the ions' part from the harmonic modes at Γ. One soft mode can dominate that part in a cell.", "known_error": "These weren't themselves checked against measurements. In 356 oxide cells both constants were a median 2% above those of a method in VASP, whose static constant erred by about 25% against measured oxides. That one was 1.6 to 1.8 times too high for five of nine films with much La or Zr, and only 0.4 to 0.6 of the four highest measured constants, those of Nb₂O₅, SrTa₂O₆, LaLuO₃ and a bismuth borate.", "electronic_dielectric_constant": 2.26, "static_dielectric_constant": 4.49, "mean_born_charges_e": {"B": 2.29, "O": -1.61, "Si": 3.25, "Zn": 1.95}}, "run_times": ["r²SCAN+rVV10 relaxation, perturbation theory with a field and Allen–Feldman sums in our DFT code (103 atoms): 438 s on 16 vCPUs (AMD EPYC)."]}